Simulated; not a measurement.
{"formula": "CdUBr6", "space_group": "C2/m", "property": "effective masses", "method": {"name": "r²SCAN+rVV10 without spin–orbit coupling or phonons, as the bare bands' conductivity masses, averaged over each edge's carriers at 300 K", "program": "The DFT code and BoltzTraP2 26.3.1"}, "notes": ["A carrier's mass is the harmonic mean over directions.", "The distance to the next band is the least at one k-point, among the states within 0.1 eV of the edge.", "A density-of-states mass is that of one band with both spins which would hold as many carriers.", "The moments are held in their order, which a real crystal may have lost at 300 K. Another order, even of nearly the same energy, can halve or double a heavy mass.", "In reality an actinide's 5f bands are much changed by spin–orbit coupling and by correlation, which are left out, so the figures for any edge that is made of them are only a rough guide.", "Coordinates of k are in the reciprocal axes of the conventional cell.", "The remaining notes are on the crystal's structure and ground state.", "A partly filled 5f shell has several states in r²SCAN, and a calculation can end in one that is up to 0.1 eV per atom above the lowest, with another gap and another ranking of the magnetic orders.", "The ground state's moments on uranium are the spins alone, without the orbital moments that spin–orbit coupling brings. The real moments on uranium, and their order, may be quite different, or they may vanish.", "r²SCAN puts the filled 5f levels of uranium too high and the empty ones too low, so the real gap may be much wider than r²SCAN's, as it was by 1.5 to 2 eV in our tests of three dioxides.", "r²SCAN+rVV10 can choose the wrong magnetic order, or give one to a crystal that really has none."], "caution": "Some of these results are doubtful; see the notes after them.", "values": {"electron_mass_mₑ": 12, "electron_masses_by_direction_mₑ": {"at 6° from [101]": 5.2, "along b": 30, "at 7° from [10−1]": 31}, "electron_density_of_states_mass_mₑ": 6.4, "effective_density_of_conduction_states_at_300_K_per_cm3": 4.1e+20, "conduction_bottom_at": "zone-boundary point k = (0, 0, 0.5)", "distance_to_the_next_conduction_band_of_its_spin_eV": 0.02, "distance_to_the_conduction_bottom_of_the_other_spin_eV": 0.87, "hole_mass_mₑ": 10, "hole_masses_by_direction_mₑ": {"along c": 4.5, "along b": 25, "along a": 43}, "hole_density_of_states_mass_mₑ": 5.3, "effective_density_of_valence_states_at_300_K_per_cm3": 3.1e+20, "valence_top_at": "zone-boundary point k = (0, 1, 0.5)", "distance_to_the_next_valence_band_of_its_spin_eV": 0.03, "distance_to_the_valence_top_of_the_other_spin_eV": 1.26}, "structure": {"cell": {"a": 6.729, "b": 11.61, "c": 6.901, "beta": 90.46}, "sites": [["Cd", "2a", 0, 0, 0], ["U", "2c", 0, 0, 0.5], ["Br", "4i", 0.3263, 0, 0.7503], ["Br", "8j", 0.1655, 0.1628, 0.2504]], "relaxed_in": "r²SCAN+rVV10", "starting_structure": "a calculated one from the Alexandria database"}, "ground_state": {"method": "r²SCAN+rVV10", "program": "dft", "energy_above_hull_meV_per_atom": 58, "magnetic_order": "ferromagnetic", "kind_of_order_is_decided_in_this_method": false}, "notes_on_the_results": {"notes": ["Those differ slightly, which adds to the error of any difference between the runs, and can by itself fail a check.", "HSE06 puts the conduction bottom at zone-boundary point k = (0.5, 0.5, 0), so the electrons' masses may differ from these.", "HSE06 puts the valence top near k = (0.67, 0, −0.33), so the holes' masses may differ from these.", "The gap of these bands, 0.93 eV, is well under HSE06's, 2.95, so their edges may be other states than the real ones, or have other shapes.", "The remaining notes are on the crystal's structure and ground state.", "The crystal's structure is within 0.1 Å of space group P-31m.", "The magnetic order is undecided, since the lowest states are too close to rank with confidence.", "The magnetic order is in doubt, since the runs that ranked the orders may have filled the orbitals differently."], "on_the_method": {"known_error": "We have no test on magnets or on bands as narrow as its electrons' and holes', whose masses depend strongly on the functional, and whose real carriers often hop as small polarons."}}, "run_times": {"this_property": ["r²SCAN+rVV10 single point with band energies (8 atoms, 144 k-points, bands at 63 k-points, spin-polarised): 14 s on 16 vCPUs (AMD EPYC).", "r²SCAN+rVV10 single point with band energies, 4 runs (8 atoms, 144 k-points, spin-polarised): from 73 s (bands at 63 k-points) to 1.8 min (bands at 320 k-points) on 16 vCPUs (Intel Xeon), summing to 5.6 min.", "BoltzTraP2, band interpolation and Boltzmann transport (8 atoms, 5 bands, 315 irreducible k-points): 3 s on 4 vCPUs (AMD EPYC).", "Together these used 94 vCPU-minutes."]}}